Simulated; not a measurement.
{"material": "amorphous SiO₂/largely crystalline HfO₂ with an oxide layer of 75% Ti and 25% Nb", "family": "dipole layers between amorphous silica and largely crystalline hafnia", "design": {"dopant": "Ti", "codopant": "Nb", "share": 25}, "added_cations_1e14_per_cm2": {"Nb": 1.81, "Ti": 5.44}, "method": "Learned potentials made this structure. NEP89 quenched the two films, and PET-MAD relaxed them, and then, with every mass set to 25 u, melted the middle of the stack at 5000 K, held it at 3200 K for 4.5 ps, cooled it to 1400 K in 9 ps and then to 100 K, and relaxed it. r²SCAN at 500 eV (PAW, Γ point, dipole correction) then relaxed it for up to 12 steps, towards 0.12 eV/Å. Atoms tagged 0 stayed where the potentials put them, and those tagged 2 moved as one body. The undoped stacks' and crystalline oxides' values were calculated beforehand in the DFT code, with the same PAW files. A threshold shift is the vacuum step of a blank, which is the same stack with a layer of HfO₂, less this stack's.", "check_against_measurements": "This method missed its check: for six elements, differences between mean shifts were 0.32 V off, where 0.25 was allowed and predicting no change gives 0.44. That supports a large change's direction, and not its size. The other quantities are unchecked. No measured shift was compared for Nb. Measured with Ti alone, in other stacks: about +0.25 V for 1 nm of its oxide (Maeng et al., Applied Physics Letters 96, 082905, 2010).", "limits": "There is no silicon channel, gate metal or fixed charge, and the layer was put at the interface by hand. The potentials have no explicit long-range electrostatics. PET-MAD's energies favour large dipoles more than r²SCAN's do, so it probably exaggerates differences between layers. The slab's free faces can set its gap. The melt's height is fixed by an assumed volume for each oxide, which the added thickness mostly repeats.", "note": "This is one small glass. Its step scatters from glass to glass by 0.6 to 1.2 V, depending on the layer, so only the mean of many is a prediction. A state's shares are as the DFT code divides it among the atoms, and another division would give other shares.", "zero_of_the_shifts": "The blank only adds HfO₂ to HfO₂, which should shift nothing, yet its vacuum step lies 0.26 ± 0.05 V from that of the stack with no layer, for an unknown cause. So the zero of these shifts is unsure by about that much, and those from the blank were mostly more negative than the measured ones. This layer's mean shift is negative from the blank and positive from the stack with no layer, so the calculation doesn't show which way it moves a threshold.", "threshold_shift_of_all_cells_V": {"mean": -0.107, "standard_error": 0.066, "cells": 125, "mean_from_the_stack_with_no_layer": 0.155}, "r2SCAN": {"vacuum_step_hafnia_less_silica_eV": -2.0, "slab_gap_eV": 3.214, "highest_filled_state_shares": {"O": 0.94, "Si": 0.0, "Hf": 0.05, "Nb": 0.0, "Ti": 0.01}, "lowest_empty_state_shares": {"O": 0.22, "Si": 0.0, "Hf": 0.03, "Nb": 0.07, "Ti": 0.68}, "threshold_shift_V": 0.585, "largest_force_left_eV_per_angstrom": 0.102, "dopants": {"Nb": {"effective_coordination_number": 4.73, "oxygen_bond_angstrom": 1.94, "share_of_its_oxygens_on_Si": 0.18, "share_of_its_oxygens_on_Hf": 0.64}, "Ti": {"effective_coordination_number": 4.71, "oxygen_bond_angstrom": 1.891, "share_of_its_oxygens_on_Si": 0.24, "share_of_its_oxygens_on_Hf": 0.6}}, "Si_O_Si_bridges": 43, "oxygens_on_one_Si": 10, "O_O_bonds": 0}, "structure_from_the_learned_potentials": {"cell_angstrom": [10.5, 10.5, 29.0], "elements": "O O O O O Si Si O Si Si Si O Si Si O O O Si O Si Si O O Si Si Si O O O O O Si O O O O O O O O Si O O O Si O O O O O O O O Si O O O Si Si O Si Si Si O Si O Si O O O O O Hf O O O Hf O Hf O O O O O O O Hf O O O Hf Hf O O O O Hf O O O O O O Hf Hf O Hf O Hf O O Hf O O Hf Hf O O Hf O Hf O Hf O Hf O Hf O O Hf O Hf O O Hf O O O O O O O Hf Hf O Nb O O O Ti O Ti O Ti O Ti O Ti O Nb O O O O O O O O Ti", "tags": "1010110000001111001011010011000100110011101000010101110010110100101101102112222212121122122122212121111111122221112221122112111222121212212112111111111111111111111111111", "positions_angstrom": [[9.849, 7.314, 10.31], [6.463, 9.793, 5.331], [5.998, 3.268, 13.307], [7.145, 3.904, 5.712], [5.943, 6.342, 13.002], [9.279, 0.809, 9.076], [5.062, 9.721, 6.169], [4.737, 3.018, 6.255], [2.286, 0.317, 6.249], [1.471, 7.931, 7.518], [6.609, 5.971, 8.604], [3.157, 4.156, 7.985], [0.169, 5.965, 10.653], [4.868, 3.34, 12.143], [1.273, 8.435, 9.094], [9.591, 4.763, 10.375], [5.326, 6.929, 8.23], [5.747, 4.28, 6.447], [1.512, 8.028, 14.225], [3.699, 2.698, 7.445], [0.182, 8.716, 10.266], [4.744, 4.786, 11.402], [3.79, 0.089, 5.613], [2.419, 8.047, 15.624], [8.681, 3.822, 6.28], [6.807, 9.943, 8.598], [9.815, 10.032, 9.912], [4.669, 10.227, 10.231], [4.597, 8.189, 6.059], [6.177, 4.528, 7.998], [0.676, 4.201, 8.624], [4.294, 1.293, 10.128], [8.748, 3.639, 7.9], [8.982, 10.395, 5.392], [0.614, 5.911, 12.222], [6.7, 5.971, 10.233], [1.889, 9.407, 6.96], [8.011, 6.479, 7.884], [9.716, 2.188, 9.812], [7.637, 0.782, 9.026], [2.105, 4.53, 9.214], [4.516, 2.015, 8.664], [2.294, 3.661, 10.54], [9.978, 0.842, 7.608], [9.97, 1.032, 5.992], [5.452, 10.163, 7.708], [8.366, 7.775, 5.569], [2.784, 1.255, 10.762], [2.732, 6.909, 7.265], [0.641, 8.842, 11.846], [0.962, 0.732, 5.385], [0.83, 2.27, 12.392], [3.39, 2.97, 12.742], [0.235, 8.748, 13.431], [9.45, 2.54, 5.633], [2.49, 1.681, 7.122], [4.816, 7.596, 11.058], [7.912, 9.303, 5.91], [5.548, 9.048, 10.928], [6.733, 8.908, 9.822], [9.066, 6.73, 6.624], [5.578, 6.186, 11.429], [4.341, 6.862, 6.92], [4.889, 5.607, 6.015], [2.242, 2.502, 11.661], [9.337, 5.275, 5.942], [9.76, 3.675, 9.171], [6.175, 9.515, 12.32], [0.046, 7.358, 6.954], [1.643, 5.97, 9.864], [5.257, 2.184, 11.084], [7.828, 9.237, 7.544], [9.746, 9.6, 22.129], [1.677, 6.31, 19.403], [1.647, 2.319, 19.223], [0.358, 0.85, 21.85], [7.077, 7.849, 23.22], [5.926, 2.6, 23.659], [4.486, 2.598, 22.14], [3.118, 9.591, 23.602], [7.08, 0.158, 18.305], [0.674, 6.1, 23.665], [9.482, 4.171, 17.707], [5.926, 6.103, 23.659], [2.034, 1.092, 14.446], [7.166, 2.586, 19.468], [7.078, 4.35, 23.225], [3.116, 6.094, 23.613], [2.25, 2.296, 16.618], [0.359, 4.348, 21.853], [9.743, 2.6, 22.132], [2.839, 7.953, 19.572], [3.081, 0.848, 21.654], [5.606, 4.348, 21.843], [3.117, 2.59, 23.618], [9.85, 5.848, 15.86], [9.744, 6.1, 22.128], [4.061, 2.699, 20.016], [0.674, 2.597, 23.669], [6.908, 5.559, 19.073], [4.184, 4.828, 17.811], [9.358, 1.187, 17.682], [9.145, 7.364, 17.701], [3.164, 4.077, 16.176], [0.311, 6.084, 17.889], [4.013, 0.599, 17.872], [3.541, 0.778, 15.783], [5.608, 7.846, 21.834], [4.489, 6.096, 22.139], [3.084, 7.836, 21.654], [8.365, 2.603, 23.597], [8.368, 7.787, 19.518], [6.325, 6.752, 16.638], [4.244, 6.059, 20.005], [1.826, 7.845, 23.238], [1.824, 4.345, 23.245], [8.334, 4.35, 21.64], [7.5, 0.607, 14.503], [8.328, 7.441, 15.764], [8.334, 0.854, 21.64], [7.075, 0.85, 23.223], [9.515, 6.055, 19.908], [2.952, 0.853, 19.559], [8.365, 9.6, 23.59], [3.036, 4.376, 19.479], [1.59, 4.431, 17.683], [8.434, 1.023, 19.531], [3.081, 4.337, 21.661], [0.675, 9.597, 23.666], [4.491, 9.596, 22.131], [9.678, 2.632, 19.996], [1.826, 0.846, 23.241], [7.558, 2.662, 16.053], [0.362, 7.85, 21.844], [8.268, 4.164, 19.526], [5.926, 9.6, 23.652], [8.366, 6.104, 23.592], [5.945, 10.158, 16.233], [8.336, 7.848, 21.637], [4.389, 9.649, 20.025], [6.497, 8.056, 18.998], [5.604, 0.85, 21.838], [0.45, 2.572, 17.637], [5.342, 9.568, 18.16], [3.866, 7.437, 15.097], [7.782, 0.506, 16.394], [4.801, 4.954, 15.163], [4.161, 7.862, 18.031], [8.648, 9.39, 16.195], [6.096, 3.549, 15.065], [10.255, 2.491, 15.563], [5.47, 6.681, 14.768], [7.446, 5.007, 15.186], [0.444, 1.467, 14.027], [1.593, 7.176, 16.742], [8.917, 4.01, 15.688], [10.294, 10.228, 13.889], [5.489, 6.358, 18.283], [9.192, 9.561, 19.963], [0.34, 5.709, 14.067], [4.557, 0.191, 14.158], [1.85, 9.638, 19.428], [1.856, 4.948, 14.82], [4.653, 2.606, 15.804], [9.624, 7.596, 13.966], [9.685, 4.312, 13.915], [2.66, 9.522, 16.159], [6.763, 8.145, 14.645], [6.148, 9.93, 14.098]]}, "structure_after_r2SCAN": {"cell_angstrom": [10.5, 10.5, 29.0], "elements": "O O O O O Si Si O Si Si Si O Si Si O O O Si O Si Si O O Si Si Si O O O O O Si O O O O O O O O Si O O O Si O O O O O O O O Si O O O Si Si O Si Si Si O Si O Si O O O O O Hf O O O Hf O Hf O O O O O O O Hf O O O Hf Hf O O O O Hf O O O O O O Hf Hf O Hf O Hf O O Hf O O Hf Hf O O Hf O Hf O Hf O Hf O Hf O O Hf O Hf O O Hf O O O O O O O Hf Hf O Nb O O O Ti O Ti O Ti O Ti O Ti O Nb O O O O O O O O Ti", "tags": "1010110000001111001011010011000100110011101000010101110010110100101101102112222212121122122122212121111111122221112221122112111222121212212112111111111111111111111111111", "positions_angstrom": [[9.879, 7.409, 10.354], [6.463, 9.793, 5.331], [6.228, 3.406, 13.232], [7.145, 3.904, 5.712], [6.292, 6.502, 12.941], [9.271, 0.847, 9.075], [5.062, 9.721, 6.169], [4.737, 3.018, 6.255], [2.286, 0.317, 6.249], [1.471, 7.931, 7.518], [6.609, 5.971, 8.604], [3.157, 4.156, 7.985], [0.204, 6.045, 10.604], [5.029, 3.462, 12.134], [1.291, 8.477, 9.074], [9.62, 4.839, 10.36], [5.326, 6.929, 8.23], [5.747, 4.28, 6.447], [1.801, 8.198, 14.126], [3.699, 2.698, 7.445], [0.23, 8.796, 10.248], [4.841, 4.942, 11.498], [3.79, 0.089, 5.613], [2.764, 8.272, 15.491], [8.681, 3.822, 6.28], [6.807, 9.943, 8.598], [9.83, 10.089, 9.92], [4.783, 10.324, 10.299], [4.597, 8.189, 6.059], [6.177, 4.528, 7.998], [0.676, 4.201, 8.624], [4.386, 1.38, 10.157], [8.748, 3.639, 7.9], [8.982, 10.395, 5.392], [0.787, 6.034, 12.133], [6.766, 6.016, 10.214], [1.889, 9.407, 6.96], [8.011, 6.479, 7.884], [9.695, 2.229, 9.82], [7.63, 0.791, 9.024], [2.109, 4.575, 9.18], [4.516, 2.015, 8.664], [2.417, 3.807, 10.544], [9.978, 0.842, 7.608], [9.97, 1.032, 5.992], [5.452, 10.163, 7.708], [8.366, 7.775, 5.569], [2.896, 1.372, 10.825], [2.732, 6.909, 7.265], [0.822, 8.969, 11.771], [0.962, 0.732, 5.385], [0.964, 2.476, 12.379], [3.558, 3.104, 12.747], [0.505, 8.926, 13.36], [9.45, 2.54, 5.633], [2.49, 1.681, 7.122], [4.898, 7.69, 11.141], [7.912, 9.303, 5.91], [5.653, 9.124, 10.961], [6.764, 8.898, 9.806], [9.066, 6.73, 6.624], [5.719, 6.3, 11.442], [4.341, 6.862, 6.92], [4.889, 5.607, 6.015], [2.393, 2.662, 11.673], [9.337, 5.275, 5.942], [9.754, 3.711, 9.178], [6.393, 9.607, 12.291], [0.046, 7.358, 6.954], [1.632, 6.039, 9.744], [5.371, 2.329, 11.038], [7.828, 9.237, 7.544], [10.204, 9.89, 22.003], [2.116, 6.592, 19.298], [2.081, 2.586, 19.113], [0.817, 1.14, 21.723], [7.536, 8.14, 23.094], [6.384, 2.89, 23.533], [4.945, 2.888, 22.013], [3.576, 9.882, 23.475], [7.446, 0.474, 18.184], [1.132, 6.39, 23.539], [9.844, 4.429, 17.609], [6.385, 6.393, 23.533], [2.294, 1.293, 14.342], [7.58, 2.883, 19.369], [7.536, 4.641, 23.099], [3.575, 6.385, 23.487], [2.575, 2.571, 16.495], [0.818, 4.638, 21.726], [10.201, 2.89, 22.006], [3.27, 8.231, 19.457], [3.539, 1.138, 21.528], [6.065, 4.638, 21.717], [3.576, 2.88, 23.492], [10.21, 6.077, 15.783], [10.203, 6.39, 22.002], [4.501, 2.982, 19.89], [1.132, 2.887, 23.543], [7.361, 5.911, 19.025], [4.575, 5.108, 17.71], [9.754, 1.422, 17.587], [9.551, 7.635, 17.594], [3.514, 4.349, 16.082], [0.713, 6.354, 17.811], [4.361, 0.844, 17.715], [3.82, 1.051, 15.651], [6.066, 8.136, 21.708], [4.947, 6.386, 22.012], [3.542, 8.126, 21.527], [8.823, 2.894, 23.471], [8.768, 8.053, 19.399], [6.71, 6.949, 16.546], [4.691, 6.351, 19.89], [2.284, 8.135, 23.112], [2.283, 4.635, 23.119], [8.792, 4.64, 21.514], [7.86, 0.822, 14.37], [8.682, 7.672, 15.688], [8.792, 1.144, 21.514], [7.533, 1.141, 23.096], [9.974, 6.344, 19.788], [3.376, 1.127, 19.44], [8.823, 9.891, 23.464], [3.459, 4.641, 19.361], [1.966, 4.697, 17.608], [8.829, 1.299, 19.404], [3.54, 4.628, 21.535], [1.133, 9.888, 23.54], [4.949, 9.886, 22.005], [10.106, 2.912, 19.848], [2.285, 1.136, 23.114], [7.9, 2.871, 15.943], [0.82, 8.141, 21.718], [8.674, 4.451, 19.417], [6.385, 9.89, 23.526], [8.824, 6.394, 23.466], [6.342, 10.381, 16.108], [8.794, 8.138, 21.511], [4.836, 9.95, 19.9], [6.916, 8.361, 18.838], [6.063, 1.14, 21.711], [0.81, 2.84, 17.574], [5.736, 9.856, 18.022], [4.204, 7.667, 14.959], [8.162, 0.748, 16.272], [5.152, 5.188, 15.084], [4.569, 8.136, 17.902], [9.023, 9.63, 16.087], [6.42, 3.766, 14.971], [10.574, 2.703, 15.513], [5.822, 6.916, 14.675], [7.783, 5.215, 15.099], [0.678, 1.647, 13.997], [1.981, 7.423, 16.646], [9.258, 4.242, 15.604], [10.583, 10.392, 13.847], [5.898, 6.643, 18.2], [9.586, 9.836, 19.833], [0.668, 5.93, 13.992], [4.914, 0.517, 14.06], [2.279, 9.91, 19.34], [2.214, 5.192, 14.721], [4.977, 2.859, 15.726], [9.909, 7.78, 13.898], [10.012, 4.515, 13.872], [3.023, 9.756, 15.99], [7.104, 8.365, 14.585], [6.467, 10.172, 14.022]]}, "run_times": ["melt and quench of 2 cells with the learned potential PET-MAD, 64 runs (169 atoms): 2,472 to 5,498 s each on 4 vCPUs (AMD EPYC, Intel Xeon).", "r²SCAN relaxation, 127 runs (169 atoms): 113 to 826 s each on 16 vCPUs (AMD EPYC, Intel Xeon).", "HSE06 single point, 4 runs (169 atoms): 507 to 950 s each on 16 vCPUs (AMD EPYC, Intel Xeon)."]}